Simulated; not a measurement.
{"formula": "Ba2YCu4O8", "space_group": "Cmmm", "property": "a calculation that gave no result", "of": {"calculation": "the spins' linear response", "settings": {"transition": "Néel", "functional": "r2SCAN"}}, "method": {"name": "the spins' linear response, for the crystal as relaxed in r²SCAN", "program": "dft"}, "notes": ["The remaining notes are on the crystal's structure and ground state.", "Without a U, r²SCAN can turn an insulating oxide or halide with moments into a metal.", "r²SCAN can give a metal moments that are too large, or that the real one lacks, and can choose the wrong order."], "caution": "The crystal's structure or ground state is in some doubt; see the notes after the results.", "structure": {"cell": {"a": 3.854, "b": 27.1, "c": 3.857}, "sites": [["Ba", "4i", 0, 0.1352, 0], ["Y", "2a", 0, 0, 0], ["Cu", "4j", 0, 0.2872, 0.5], ["Cu", "4j", 0, 0.4389, 0.5], ["O", "4i", 0, 0.4472, 0], ["O", "4j", 0, 0.0525, 0.5], ["O", "4j", 0, 0.2182, 0.5], ["O", "4j", 0, 0.3543, 0.5]], "relaxed_in": "r²SCAN", "starting_structure": "a measured one from the Crystallography Open Database"}, "ground_state": {"method": "r²SCAN", "program": "dft", "energy_above_hull_meV_per_atom": 0, "magnetic_order": "antiferromagnetic"}, "notes_on_the_results": {"notes": ["The calculation in r²SCAN gave no ordering temperature. The response couldn't be completed, as happens where a moment dies on the finer mesh or the state is unstable, so there are no values.", "The remaining notes are on the crystal's structure and ground state.", "Learned potentials relaxed some other structures of this formula and put them higher, and DFT didn't calculate them, so one may still be lower."]}, "run_times": {"this_calculation": ["r²SCAN single point (30 atoms, 48 k-points, spin-polarised, light settings): 16 s on 16 vCPUs (AMD EPYC).", "r²SCAN single point with exchange couplings, stopped by an error (30 atoms, 243 k-points, spin-polarised): 17 min on 32 vCPUs (AMD EPYC).", "Together these used 9.3 vCPU-hours."]}}